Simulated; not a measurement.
{"material": "amorphous Al₄₁Si₃₅Ba₂₄ oxide", "nominal_atomic_percent": {"Al": 16.05, "Ba": 9.39, "O": 60.86, "Si": 13.7}, "how_its_cells_were_made": "The learned potential PET-MAD-S 1.6 cooled 6 melts of about 100 atoms (starting temperature 4000 to 4500 K) at 87 to 99 K/ps, with its pressure corrected to DFT's, to 45% of their starting temperature, and then to 300 K in a few ps. VASP, in r²SCAN+rVV10 without spin, then relaxed each glass's atoms and volume at 0 K. Springs kept the hot anions from pairing. So fast a quench leaves more disorder than a real glass has, and the composition may really crystallise or unmix.", "cell": "Number 4 of 6. One cell's values scatter about the glass's.", "atoms_in_the_cell": {"Al": 16, "Ba": 9, "O": 61, "Si": 14}, "structure": {"method": "A learned potential's quench, last relaxed in r²SCAN+rVV10 by our DFT code.", "cubic_cell_side_angstrom": 11.384, "positions_angstrom": {"Al": [[2.65, 11.28, 6.69], [5.7, 9.07, 3.95], [3.64, 8.19, 9.48], [2.95, 0.96, 9.56], [9.21, 2.96, 11.21], [5.12, 8.97, 7.03], [1.08, 7.31, 9.53], [3.53, 8.31, 2.26], [7.16, 5.51, 2.66], [1.74, 10.42, 3.76], [0.0, 4.06, 9.55], [7.39, 11.22, 6.71], [2.99, 8.81, 5.52], [7.5, 5.72, 5.56], [10.21, 5.13, 7.15], [5.64, 10.79, 9.26]], "Ba": [[1.21, 2.91, 6.63], [7.21, 9.31, 1.04], [0.34, 9.79, 0.0], [5.66, 2.22, 0.05], [3.8, 5.47, 4.17], [6.32, 5.92, 9.11], [10.77, 10.26, 7.53], [0.75, 2.75, 1.94], [5.18, 3.0, 7.04]], "O": [[0.37, 9.9, 2.85], [9.2, 6.32, 7.99], [4.89, 7.84, 8.28], [8.31, 4.46, 10.86], [2.75, 4.75, 0.11], [2.37, 0.6, 3.28], [6.35, 5.57, 4.18], [6.65, 4.95, 6.86], [4.82, 1.93, 3.84], [10.73, 4.62, 3.36], [5.34, 10.77, 3.83], [4.67, 0.85, 9.07], [2.53, 3.13, 3.88], [2.86, 9.02, 3.75], [3.02, 9.38, 1.03], [2.99, 2.33, 10.69], [8.23, 1.82, 10.33], [2.01, 8.83, 9.43], [8.68, 6.15, 3.32], [7.26, 6.35, 1.07], [4.91, 8.41, 5.39], [8.47, 9.98, 6.15], [7.1, 1.24, 2.85], [10.5, 3.7, 8.09], [4.47, 4.06, 9.46], [11.16, 7.23, 2.89], [9.87, 11.05, 9.85], [10.91, 3.15, 10.95], [6.14, 10.28, 7.6], [0.45, 5.61, 6.66], [9.28, 4.83, 5.66], [11.11, 5.82, 9.7], [3.0, 4.8, 6.52], [7.43, 9.1, 3.85], [5.23, 8.22, 2.53], [8.76, 7.04, 10.48], [6.91, 3.82, 2.05], [7.95, 7.41, 5.8], [7.16, 10.89, 10.1], [3.57, 9.83, 6.92], [8.46, 3.18, 3.99], [9.93, 5.71, 1.1], [9.62, 9.04, 1.71], [9.96, 8.82, 4.49], [10.84, 8.18, 9.17], [1.34, 7.04, 11.27], [2.36, 7.25, 5.88], [3.01, 6.67, 1.9], [6.65, 0.91, 5.53], [9.1, 2.44, 1.52], [4.56, 9.67, 10.18], [2.52, 11.24, 10.84], [3.22, 1.25, 5.72], [1.7, 3.89, 9.16], [3.94, 7.0, 10.76], [8.28, 0.63, 7.96], [4.97, 11.3, 0.74], [2.2, 6.52, 8.45], [10.85, 2.59, 4.91], [1.6, 10.34, 5.55], [1.98, 0.66, 8.1]], "Si": [[10.14, 6.0, 2.69], [10.56, 8.79, 2.97], [9.87, 3.76, 4.53], [9.91, 6.86, 9.31], [7.9, 2.65, 2.58], [8.43, 8.75, 5.06], [3.01, 3.86, 10.12], [8.56, 5.86, 0.24], [3.21, 1.71, 4.13], [3.78, 10.46, 0.11], [6.02, 0.81, 4.03], [8.47, 0.4, 9.57], [2.76, 6.4, 0.31], [2.02, 6.04, 6.92]]}}, "density": {"method": "The volume that VASP's r²SCAN+rVV10 gave after the learned potential's quench.", "known_error": "It was 4% from the measured density (root mean square) in 45 oxide glasses and dense films.", "g_per_cm3": 3.42}, "thermal_conductivity": {"method": "Calculated by the harmonic theory of Allen and Feldman, in r²SCAN+rVV10 without spin, by our plane-wave PAW DFT code. That relaxed the cell's atoms again at its volume, to 0.003 eV/Å, and found its force constants by perturbation theory, at 500 eV and Γ. They were interpolated to 4×4×4 wavevectors, with the long-ranged forces of the Born charges. A mode's diffusivity sums its couplings to the others by the heat flux, and we gave that sum's delta function a Gaussian's standard deviation of 1.3 meV, which is four spacings of the lower half of the modes. The modes have Bose–Einstein statistics, and the structure is frozen at every temperature. Anharmonicity, the long free paths of sound waves, any electrons' heat and a film's interfaces are left out.", "known_error": "It usually reads low, and it failed its check on films. For about 55 bulk oxide glasses at room temperature, it gave a median 0.8 of the measured value, and 0.65 to 1.1 for eight in ten. About a quarter of those were measured as diffusivities, which we multiplied by our own heat capacities. For 19 oxide and nitride films the median was 0.8 too, but that range was 0.5 to 1.6, and it predicted the changes between one laboratory's films no better than assuming none. In–Zn and In–Ga–Zn oxides read 0.45 to 0.75, and no oxide of Hf or Zr could be checked. Other temperatures are nearly unchecked, and the cold values can be much lower still, as Si₃N₄'s was at 100 K.", "at_300_k_w_per_m_k": 0.65, "along_x_y_and_z_at_300_k_w_per_m_k": [0.569, 0.627, 0.753], "by_temperature_w_per_m_k": {"100 K": 0.334, "150 K": 0.456, "200 K": 0.542, "250 K": 0.604, "300 K": 0.65, "400 K": 0.712, "500 K": 0.75, "600 K": 0.774}}, "dielectric_response": {"method": "Perturbation theory in r²SCAN+rVV10 by our DFT code, on a shifted 2×2×2 mesh, with the ions' part from the harmonic modes at Γ. One soft mode can dominate that part in a cell.", "known_error": "These weren't themselves checked against measurements. In 356 oxide cells both constants were a median 2% above those of a method in VASP, whose static constant erred by about 25% against measured oxides. That one was 1.6 to 1.8 times too high for five of nine films with much La or Zr, and only 0.4 to 0.6 of the four highest measured constants, those of Nb₂O₅, SrTa₂O₆, LaLuO₃ and a bismuth borate.", "electronic_dielectric_constant": 2.6, "static_dielectric_constant": 8.68, "mean_born_charges_e": {"Al": 2.61, "Ba": 2.6, "O": -1.76, "Si": 3.02}}, "run_times": ["r²SCAN+rVV10 relaxation, perturbation theory with a field and Allen–Feldman sums in our DFT code (100 atoms): 445 s on 16 vCPUs (AMD EPYC)."]}